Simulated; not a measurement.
{"formula": "Na2HPO3", "space_group": "P2_1/c", "property": "phonon spectrum", "method": {"name": "harmonic phonons by finite displacements in r²SCAN", "program": "The DFT code for the forces and phonopy 4.13 for the interpolation, with our own scripts for the force constants and sums", "known_error": "In our tests of r²SCAN on insulators without moments, the highest optical frequency at Γ, without any longitudinal shift, was typically 1.3% from the measured one (91 crystals) and the entropy at 298 K 1.2% (62), with nine in ten within about 6 and 4%, but one soft polar mode was 30% too low."}, "notes": ["The force constants are from frozen waves at 8 distinct wavevectors, on a superlattice that is at least 9 Å across.", "The LO–TO splitting is from Born charges and ε∞ found by perturbation theory with r²SCAN.", "On a superlattice under 10 Å across the displacements may be off by 5% or more, since it has few of the long waves on which they rest.", "The sums over the modes are given whether or not the crystal survives to each temperature, and leave out anharmonicity and thermal expansion.", "An instability between the calculated wavevectors could be missed, as could a weak one to a uniform strain.", "The Debye temperature is that of a Debye spectrum with the same mean frequency, and can lie far from the usual one, which rests on the sound waves.", "The dispersion's lines are in the reciprocal axes of the conventional cell, and run from Γ up to the wave that doubles the primitive cell. A point with * is interpolated, which is least sure for the lowest branches, and can make a real mode imaginary. At ζ = 0 the longitudinal modes have their shift for that direction. On a superlattice under 10 Å across, a low mode with * can be off by half or more, as one was in our test of HfVGe.", "Wavevectors q are in the reciprocal axes of the conventional cell.", "The remaining notes are on the crystal's structure and ground state.", "The gap in r²SCAN is typically 20 to 30% too narrow, by our tests."], "values": {"has_imaginary_modes": false, "highest_frequency_cm-1": 2436, "optical_frequencies_at_gamma_cm-1": [50, 86, 89, 104, 108, 113, 115, 122, 130, 134, 143, 152, 152, 160, 165, 165, 168, 172, 173, 175, 175, 186, 186, 191, 192, 193, 196, 197, 198, 201, 207, 212, 214, 223, 228, 231, 233, 241, 249, 258, 265, 267, 268, 271, 282, 460, 468, 471, 478, 493, 494, 498, 499, 569, 571, 589, 597, 963, 971, 974, 979, 1021, 1023, 1023, 1024, 1032, 1034, 1037, 1040, 1074, 1085, 1090, 1091, 1092, 1093, 1109, 1160, 2416, 2422, 2426, 2431], "frequencies_at_zone_boundary_cm-1": {"q = (0, 0, 1/2)": [49, 49, 54, 54, 101, 101, 108, 108, 111, 111, 123, 123, 132, 132, 141, 141, 155, 155, 167, 167, 170, 170, 178, 178, 183, 183, 189, 189, 194, 194, 201, 201, 207, 207, 222, 222, 222, 222, 242, 242, 245, 245, 255, 255, 272, 272, 300, 300, 463, 463, 476, 476, 495, 495, 503, 503, 571, 571, 594, 594, 966, 966, 977, 977, 1022, 1022, 1024, 1024, 1034, 1034, 1039, 1039, 1083, 1083, 1089, 1089, 1101, 1101, 1165, 1165, 2418, 2418, 2429, 2429], "q = (0, 1/2, 0)": [57, 57, 67, 67, 92, 92, 101, 101, 112, 112, 116, 116, 128, 128, 156, 156, 164, 164, 170, 170, 172, 172, 182, 182, 186, 186, 192, 192, 196, 196, 204, 204, 207, 207, 214, 214, 225, 225, 238, 238, 252, 252, 257, 257, 263, 263, 283, 283, 467, 467, 475, 475, 493, 493, 496, 496, 580, 580, 600, 600, 973, 973, 980, 980, 1022, 1022, 1023, 1023, 1033, 1033, 1040, 1040, 1074, 1074, 1090, 1090, 1111, 1111, 1129, 1129, 2424, 2424, 2430, 2430], "q = (0, 1/2, 1/2)": [59, 59, 77, 77, 89, 89, 102, 102, 114, 114, 133, 133, 134, 134, 154, 154, 154, 154, 166, 166, 167, 167, 172, 172, 181, 181, 192, 192, 200, 200, 202, 202, 202, 202, 212, 212, 231, 231, 236, 236, 255, 255, 257, 257, 277, 277, 278, 278, 466, 466, 474, 474, 494, 494, 497, 497, 582, 582, 596, 596, 974, 974, 975, 975, 1022, 1022, 1023, 1023, 1033, 1033, 1040, 1040, 1077, 1077, 1094, 1094, 1109, 1109, 1133, 1133, 2424, 2424, 2428, 2428], "q = (1/2, 0, 0)": [85, 85, 88, 93, 94, 95, 104, 105, 109, 109, 111, 115, 134, 137, 140, 141, 151, 152, 159, 162, 163, 170, 170, 172, 174, 178, 179, 186, 191, 200, 202, 202, 203, 205, 215, 224, 228, 233, 239, 242, 249, 250, 256, 260, 271, 279, 280, 291, 465, 466, 479, 487, 496, 496, 498, 504, 579, 580, 588, 594, 965, 972, 977, 983, 1020, 1022, 1022, 1024, 1032, 1034, 1038, 1039, 1076, 1086, 1095, 1099, 1112, 1123, 1126, 1152, 2418, 2424, 2431, 2435], "q = (1/2, 1/2, 0)": [85, 85, 90, 90, 103, 103, 113, 113, 115, 115, 130, 130, 135, 135, 143, 143, 147, 147, 155, 155, 163, 163, 171, 171, 174, 174, 186, 186, 192, 192, 199, 199, 208, 208, 213, 213, 237, 237, 239, 239, 249, 249, 254, 254, 272, 272, 286, 286, 463, 463, 484, 484, 495, 495, 501, 501, 572, 572, 599, 599, 973, 973, 977, 977, 1021, 1021, 1022, 1022, 1034, 1034, 1038, 1038, 1086, 1086, 1092, 1092, 1115, 1115, 1134, 1134, 2420, 2420, 2435, 2435], "q = (1/2, 0, 1/2)": [86, 86, 90, 90, 91, 91, 105, 105, 109, 109, 119, 119, 130, 130, 137, 137, 149, 149, 152, 152, 165, 165, 181, 181, 182, 182, 186, 186, 186, 186, 202, 202, 210, 210, 220, 220, 233, 233, 236, 236, 248, 248, 263, 263, 274, 274, 284, 284, 466, 466, 483, 483, 496, 496, 499, 499, 579, 579, 592, 592, 968, 968, 980, 980, 1021, 1021, 1023, 1023, 1033, 1033, 1039, 1039, 1085, 1085, 1097, 1097, 1113, 1113, 1141, 1141, 2420, 2420, 2434, 2434], "q = (1/2, 1/2, 1/2)": [86, 86, 93, 93, 105, 105, 111, 111, 122, 122, 124, 124, 134, 134, 137, 137, 149, 149, 153, 153, 156, 156, 169, 169, 180, 180, 182, 182, 190, 190, 201, 201, 215, 215, 221, 221, 233, 233, 241, 241, 252, 252, 252, 252, 271, 271, 285, 285, 463, 463, 484, 484, 496, 496, 499, 499, 572, 572, 600, 600, 973, 973, 976, 976, 1021, 1021, 1023, 1023, 1034, 1034, 1039, 1039, 1089, 1089, 1093, 1093, 1118, 1118, 1129, 1129, 2420, 2420, 2435, 2435]}, "dispersion_cm-1": {"(ζ, 0, 0)": {"ζ = 0": [0, 0, 0, 50, 86, 89, 104, 108, 113, 115, 122, 130, 134, 143, 151, 152, 160, 165, 168, 170, 172, 173, 175, 181, 186, 189, 191, 192, 195, 196, 197, 198, 207, 212, 212, 221, 223, 231, 233, 240, 241, 249, 265, 265, 267, 271, 282, 289, 460, 471, 471, 478, 493, 497, 498, 499, 569, 584, 589, 597, 963, 971, 976, 979, 1022, 1023, 1023, 1024, 1033, 1035, 1037, 1040, 1074, 1090, 1091, 1091, 1092, 1109, 1150, 1160, 2416, 2426, 2427, 2431], "ζ = 1/4*": [47, 48, 79, 85, 87, 95, 99, 111, 114, 117, 122, 123, 129, 135, 142, 144, 151, 152, 153, 167, 170, 172, 172, 173, 179, 186, 187, 190, 195, 197, 201, 204, 211, 211, 221, 224, 225, 230, 239, 240, 242, 249, 252, 260, 272, 274, 283, 290, 461, 466, 477, 481, 495, 497, 500, 501, 573, 581, 592, 594, 965, 973, 975, 981, 1021, 1021, 1023, 1023, 1032, 1035, 1037, 1039, 1080, 1084, 1093, 1100, 1102, 1110, 1143, 1153, 2417, 2425, 2429, 2433], "ζ = 1/2": [85, 85, 88, 93, 94, 95, 104, 105, 109, 109, 111, 115, 134, 137, 140, 141, 151, 152, 159, 162, 163, 170, 170, 172, 174, 178, 179, 186, 191, 200, 202, 202, 203, 205, 215, 224, 228, 233, 239, 242, 249, 250, 256, 260, 271, 279, 280, 291, 465, 466, 479, 487, 496, 496, 498, 504, 579, 580, 588, 594, 965, 972, 977, 983, 1020, 1022, 1022, 1024, 1032, 1034, 1038, 1039, 1076, 1086, 1095, 1099, 1112, 1123, 1126, 1152, 2418, 2424, 2431, 2435]}, "(0, ζ, 0)": {"ζ = 0": [0, 0, 0, 50, 86, 89, 104, 108, 113, 115, 122, 134, 136, 145, 151, 152, 160, 165, 168, 170, 172, 173, 175, 175, 186, 186, 192, 193, 196, 197, 198, 201, 202, 207, 212, 214, 223, 228, 231, 241, 249, 251, 258, 267, 268, 271, 282, 289, 464, 468, 471, 478, 493, 494, 499, 499, 571, 589, 597, 599, 971, 974, 979, 981, 1021, 1023, 1023, 1024, 1033, 1034, 1037, 1040, 1074, 1085, 1091, 1092, 1093, 1109, 1115, 1160, 2422, 2426, 2428, 2431], "ζ = 1/4*": [31, 38, 53, 62, 81, 95, 99, 103, 109, 114, 123, 128, 134, 145, 146, 156, 157, 165, 168, 170, 174, 176, 176, 181, 182, 188, 190, 194, 196, 198, 200, 202, 206, 208, 212, 213, 225, 229, 230, 240, 247, 254, 256, 263, 266, 269, 281, 287, 465, 468, 472, 477, 493, 494, 497, 498, 574, 586, 599, 600, 971, 974, 979, 980, 1022, 1023, 1023, 1024, 1033, 1033, 1038, 1040, 1074, 1078, 1090, 1092, 1104, 1112, 1114, 1150, 2423, 2425, 2429, 2431], "ζ = 1/2": [57, 57, 67, 67, 92, 92, 101, 101, 112, 112, 116, 116, 128, 128, 156, 156, 164, 164, 170, 170, 172, 172, 182, 182, 186, 186, 192, 192, 196, 196, 204, 204, 207, 207, 214, 214, 225, 225, 238, 238, 252, 252, 257, 257, 263, 263, 283, 283, 467, 467, 475, 475, 493, 493, 496, 496, 580, 580, 600, 600, 973, 973, 980, 980, 1022, 1022, 1023, 1023, 1033, 1033, 1040, 1040, 1074, 1074, 1090, 1090, 1111, 1111, 1129, 1129, 2424, 2424, 2430, 2430]}, "(0, 0, ζ)": {"ζ = 0": [0, 0, 0, 50, 86, 89, 104, 109, 113, 115, 122, 130, 134, 143, 151, 152, 160, 165, 166, 168, 172, 173, 175, 180, 186, 188, 191, 192, 194, 196, 197, 198, 205, 207, 212, 223, 225, 229, 231, 233, 241, 249, 259, 265, 267, 271, 282, 313, 460, 469, 471, 478, 493, 498, 499, 506, 569, 573, 589, 597, 963, 971, 975, 979, 1021, 1023, 1023, 1024, 1033, 1035, 1037, 1040, 1074, 1090, 1090, 1091, 1092, 1109, 1160, 1169, 2416, 2422, 2426, 2431], "ζ = 1/4*": [27, 27, 51, 59, 73, 101, 104, 106, 114, 120, 121, 125, 135, 141, 149, 153, 155, 158, 165, 167, 169, 169, 178, 181, 184, 185, 189, 190, 192, 197, 199, 199, 206, 208, 218, 221, 223, 226, 237, 238, 243, 248, 257, 258, 272, 272, 288, 309, 461, 466, 473, 477, 494, 497, 501, 505, 569, 572, 590, 596, 964, 969, 976, 978, 1022, 1022, 1023, 1024, 1033, 1034, 1038, 1040, 1077, 1089, 1089, 1090, 1095, 1107, 1161, 1168, 2417, 2421, 2427, 2431], "ζ = 1/2": [49, 49, 54, 54, 101, 101, 108, 108, 111, 111, 123, 123, 132, 132, 141, 141, 155, 155, 167, 167, 170, 170, 178, 178, 183, 183, 189, 189, 194, 194, 201, 201, 207, 207, 222, 222, 222, 222, 242, 242, 245, 245, 255, 255, 272, 272, 300, 300, 463, 463, 476, 476, 495, 495, 503, 503, 571, 571, 594, 594, 966, 966, 977, 977, 1022, 1022, 1024, 1024, 1034, 1034, 1039, 1039, 1083, 1083, 1089, 1089, 1101, 1101, 1165, 1165, 2418, 2418, 2429, 2429]}}, "density_of_states": {"bin_width_cm-1": 200, "percent_of_modes": [36, 21, 14, 0, 5, 19, 0, 0, 0, 0, 0, 0, 5]}, "mean_frequency_cm-1": 540, "mean_frequency_by_element_cm-1": {"Na": 188, "H": 1437, "P": 582, "O": 463}, "debye_temperature_of_the_mean_frequency_K": 1036, "widest_gap_cm-1": 1246, "branch_groups": [{"branches": 48, "range_cm-1": [0, 313], "kinetic_energy_percent": {"Na": 50, "O": 38, "P": 11}}, {"branches": 8, "range_cm-1": [460, 506], "kinetic_energy_percent": {"O": 85, "P": 12}}, {"branches": 4, "range_cm-1": [569, 601], "kinetic_energy_percent": {"O": 57, "P": 41}}, {"branches": 4, "range_cm-1": [963, 983], "kinetic_energy_percent": {"O": 86, "P": 13}}, {"branches": 4, "range_cm-1": [1020, 1024], "kinetic_energy_percent": {"H": 88, "O": 11}}, {"branches": 4, "range_cm-1": [1032, 1040], "kinetic_energy_percent": {"H": 90}}, {"branches": 8, "range_cm-1": [1074, 1170], "kinetic_energy_percent": {"O": 53, "P": 45}}, {"branches": 4, "range_cm-1": [2416, 2436], "kinetic_energy_percent": {"H": 97}}], "zero_point_energy_meV_per_atom": 100.5, "vibrational_free_energy_meV_per_atom": {"50 K": 100, "100 K": 99, "200 K": 89, "298 K": 72, "600 K": -11, "1000 K": -171}, "vibrational_entropy_J_per_K_mol_atoms": {"50 K": 1.4, "100 K": 5.5, "200 K": 13.3, "298 K": 19.4, "600 K": 32.5, "1000 K": 43.8}, "isochoric_heat_capacity_J_per_K_mol_atoms": {"50 K": 3.3, "100 K": 8.7, "200 K": 13.8, "298 K": 16.5, "600 K": 20.9, "1000 K": 23.0}, "isochoric_specific_heat_at_298_K_J_per_g_K": 0.917, "mean_on_site_force_constant_N_per_m": {"Na": 54, "H": 152, "P": 991, "O": 322}, "rms_displacement_along_one_axis_at_298_K_Å": {"Na": 0.128, "H": 0.17, "P": 0.096, "O": 0.123}, "rms_displacement_along_one_axis_at_0_K_Å": {"Na": 0.068, "H": 0.132, "P": 0.048, "O": 0.067}, "rms_displacement_by_axis_at_298_K_Å": {"Na": {"a": 0.133, "b": 0.131, "c": 0.123}, "H": {"a": 0.175, "b": 0.149, "c": 0.185}, "P": {"a": 0.102, "b": 0.098, "c": 0.09}, "O": {"a": 0.129, "b": 0.13, "c": 0.113}}}, "structure": {"cell": {"a": 4.987, "b": 6.92, "c": 10.723, "beta": 115.47}, "sites": [["Na", "4e", 0.0258, 0.0615, 0.2552], ["Na", "4e", 0.381, 0.1957, 0.6056], ["H", "4e", 0.4246, 0.5692, 0.5864], ["P", "4e", 0.2573, 0.7383, 0.5729], ["O", "4e", 0.0117, 0.1851, 0.9017], ["O", "4e", 0.1694, 0.6902, 0.9252], ["O", "4e", 0.4631, 0.6232, 0.1846]], "relaxed_in": "r²SCAN", "starting_structure": "a calculated one from the Materials Project"}, "ground_state": {"method": "r²SCAN", "program": "dft", "energy_above_hull_meV_per_atom": 0, "magnetic_order": "none"}, "notes_on_the_results": {"notes": ["The optical frequencies at Γ are without the shift of the longitudinal modes, which takes none above the highest.", "The zone's boundary is listed only where a wave doubles the cell. The softest mode there has 43% of its kinetic energy on Na, 36% on O and 20% on P."]}, "run_times": {"this_property": ["r²SCAN single point (28 atoms, 32 k-points): 18 s on 4 vCPUs (AMD EPYC).", "r²SCAN single point, 190 runs: from 6 s (28 atoms, 32 k-points) to 24 s (56 atoms, 16 k-points) on 16 vCPUs, summing to 49 min.", "r²SCAN DFPT permittivity and Born charges with their ground state (28 atoms, 30 k-points, further k-points of its own for the field's response): 13 s on 16 vCPUs (AMD EPYC).", "phonopy, phonon spectrum and thermal properties from given force constants (28 atoms): 9 s on 4 vCPUs (AMD EPYC).", "phonopy, phonon density of states from given force constants (28 atoms): 4 s on 4 vCPUs (AMD EPYC).", "phonopy, phonon dispersion from given force constants (28 atoms): 2 s on 4 vCPUs (AMD EPYC).", "Together these used 13 vCPU-hours."]}}